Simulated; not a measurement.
{"formula": "LiGaW2O8", "space_group": "P2/c", "property": "electric field gradients and quadrupole couplings", "method": {"name": "r²SCAN", "program": "dft", "known_error": "In our tests on 74 crystals, 83 quadrupole couplings of various elements lay typically 10% from the measured ones, and within 25% four times in five, though small ones can be far off."}, "notes": ["The gradients are for atoms at rest. Vzz is the tensor's principal value of largest size. A coupling is the size of eQVzz/h, for the isotope's tabulated quadrupole moment Q (Stone, IAEA, INDC(NDS)-0833, 2021). A site's number counts its element's sites in the structure's order.", "Spin–orbit coupling is left out, which can move the gradients at and beside W. In our tests it moved some heavy elements' by next to nothing, and Bi's in Bi₂Se₃ by over half.", "We haven't compared a gradient at W with measurement, so the known error doesn't cover it.", "The remaining notes are on the crystal's structure and ground state.", "A real form can lie above another if it is made at high pressure or temperature. DFT can also misrank two forms, as r²SCAN puts rutile above anatase, and hcp Co above bcc.", "In a wide-gap oxide of Ti, V, Nb, Ta, Mo or W, the gap in r²SCAN is typically 0 to 15% below the measured edge of absorption, by our tests."], "caution": "Some of these results are doubtful; see the notes after them.", "values": {"sites": {"Li": {"Vzz_1e21_V_per_m2": -0.019, "asymmetry": 0.38, "isotope": "7Li", "quadrupole_coupling_size_MHz": 0.018, "highest_NQR_line_MHz": 0.009}, "Ga": {"Vzz_1e21_V_per_m2": -2.22, "asymmetry": 0.8, "Vzz_axis": "at 40° to its shortest bond (to O)", "isotope": "69Ga", "quadrupole_coupling_size_MHz": 9.19, "highest_NQR_line_MHz": 5.06}, "W": {"Vzz_1e21_V_per_m2": 19.9, "asymmetry": 0.72}, "O1": {"Vzz_1e21_V_per_m2": -2.08, "asymmetry": 0.79, "isotope": "17O", "quadrupole_coupling_size_MHz": 1.29, "highest_NQR_line_MHz": 0.353}, "O2": {"Vzz_1e21_V_per_m2": -2.31, "asymmetry": 0.87, "isotope": "17O", "quadrupole_coupling_size_MHz": 1.43, "highest_NQR_line_MHz": 0.387}, "O3": {"Vzz_1e21_V_per_m2": 6.47, "asymmetry": 0.96, "isotope": "17O", "quadrupole_coupling_size_MHz": 4.01, "highest_NQR_line_MHz": 1.07}, "O4": {"Vzz_1e21_V_per_m2": -5.1, "asymmetry": 0.35, "isotope": "17O", "quadrupole_coupling_size_MHz": 3.15, "highest_NQR_line_MHz": 0.925}}}, "structure": {"cell": {"a": 9.3, "b": 5.665, "c": 4.884, "beta": 90.41}, "sites": [["Li", "2e", 0, 0.16, 0.25], ["Ga", "2f", 0.5, 0.1681, 0.25], ["W", "4g", 0.2498, 0.316, 0.7429], ["O", "4g", 0.1278, 0.1203, 0.6007], ["O", "4g", 0.1524, 0.4005, 0.0589], ["O", "4g", 0.3698, 0.3799, 0.426], ["O", "4g", 0.3861, 0.1186, 0.9105]], "relaxed_in": "r²SCAN", "starting_structure": "a calculated one from the Materials Project"}, "ground_state": {"method": "r²SCAN", "program": "dft", "energy_above_hull_meV_per_atom": 7, "magnetic_order": "none"}, "notes_on_the_results": {"notes": ["By Löwdin's projections, Ga's p orbital along the axis of Vzz holds 0.44 electrons, and the two across it 0.42 each on average. These counts move charge from anions to cations, so they compare only between sites with like neighbours, and to about 0.03 electron. In our tests an imbalance of under 0.2 electron followed the gradient poorly.", "Where the asymmetry is near 1, Vzz's sign and axis say little.", "The remaining notes are on the crystal's structure and ground state.", "The crystal lies 7 meV per atom above another structure of this formula, one built by analogy with a form of LiInW₂O₈, in space group C2/c."]}, "run_times": {"this_property": ["r²SCAN single point with electric field gradients (24 atoms, 150 k-points): 9 s on 16 vCPUs (AMD EPYC).", "r²SCAN single point (24 atoms, 150 k-points): 13 s on 16 vCPUs (AMD EPYC).", "Together these used 5.9 vCPU-minutes."]}}